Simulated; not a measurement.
{"formula": "ZrTi2Pd4As4", "space_group": "Pm", "property": "Bader charges", "method": {"name": "r²SCAN, with Bader's analysis of the density", "program": "our DFT code", "known_error": "In our tests on over 100 crystals, our DFT code's and VASP's mean charges of an element differed by 0.01 e in the median, and by about 0.3 e at most, in perchlorates, where our DFT code's match a calculation with all the electrons."}, "notes": ["Sites are numbered by element in the order of the structure's list, and are given only where an element's atoms differ by 0.05 e or more.", "A Bader charge is not an oxidation state: in a salt it's usually smaller, and in an alloy it also counts how the atoms share the space.", "Our own script averages the atoms' charges, and gives any maximum of the density on a bond between two like atoms of a non-metal or metalloid to those atoms.", "Electrons between the atoms, as in an electride, count as an atom's unless the density has a maximum there."], "values": {"mean_charges_e": {"Zr": 1.68, "Ti": 1.48, "Pd": -0.42, "As": -0.74}, "charges_of_unlike_sites_e": {"Ti1": 1.45, "Ti2": 1.51, "Pd1": -0.37, "Pd2": -0.35, "Pd3": -0.46, "Pd4": -0.52, "As1": -0.68, "As2": -0.53, "As3": -0.81, "As4": -0.92}, "mean_basin_volumes_Å3": {"Zr": 13.9, "Ti": 10.7, "Pd": 18.1, "As": 20.7}}, "structure": {"cell": {"a": 6.523, "b": 3.852, "c": 7.579, "beta": 90.54}, "sites": [["Zr", "1a", 0, 0, 0], ["Ti", "1a", 0.4941, 0, 0.1353], ["Ti", "1b", 0.5738, 0.5, 0.5072], ["Pd", "1a", 0.4066, 0, 0.7565], ["Pd", "1a", 0.8935, 0, 0.3797], ["Pd", "1b", 0.1875, 0.5, 0.2633], ["Pd", "1b", 0.677, 0.5, 0.8801], ["As", "1a", 0.3067, 0, 0.4421], ["As", "1a", 0.8062, 0, 0.6903], ["As", "1b", 0.2823, 0.5, 0.9422], ["As", "1b", 0.7684, 0.5, 0.1998]], "relaxed_in": "r²SCAN", "starting_structure": "a calculated one from the Open Quantum Materials Database"}, "ground_state": {"method": "r²SCAN", "program": "our DFT code", "energy_above_hull_meV_per_atom": 14, "magnetic_order": "none"}, "run_times": {"this_property": ["Our DFT code, r²SCAN single point with Bader charges (11 atoms, 448 k-points): 32 s on 16 vCPUs (AMD EPYC)."]}}